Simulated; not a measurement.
{"film": "TiSi2", "face": "C49-TiSi₂(021)", "precursor": "TiBr4", "co_reactants": ["SiH3Cl"], "about": "A calculated cycle of thermal atomic layer deposition (ALD), in growth on one face of the film itself, so it says nothing of nucleation on another material. Its values are calculated, and use a measurement only where they say so. The precursor and the process may never have been tried, and volatility wasn't calculated. * marks an adsorbed species, (g) a gas and (s) a solid. Formulas show which atoms are joined, and no multiple bonds.", "caveat": "In rev-vdW-DF2's tests of this slab with Cl, CO and an adatom, a finer k-mesh than the energies' moved an energy of adsorption by up to 0.010 eV (0.7%), a wider cell (where the site was the same) by 0.01 eV (0.8%), and more held layers by 0.04 eV (3.3%), where the percentages are of those energies' mean size. By rev-vdW-DF2's static energies this ending would take up more Si even at the film's Si-poor limit, so a lone fragment here binds to a face that would probably be partly covered. The solid TiSi2 of a cycle's reactions is the usual form, against which this one's static energy is -0.015 eV an atom in rev-vdW-DF2. The film is taken to be this form of the crystal, though it may grow in another, or be amorphous.", "series": ["Thermal ALD on C49-TiSi₂(021) with SiH3Cl, in which the metal's precursor changes", "Thermal ALD on C49-TiSi₂(021) from TiBr4, in which the co-reactant changes", "Thermal ALD from TiBr4 and SiH3Cl, in which the film or its face changes"], "conditions": "TiBr4 at 10 Pa for 2 s, then SiH3Cl at 100 Pa for 10 s, each followed by 5 s in vacuum.", "method": {"slab": "The slab was cut from the crystal at rev-vdW-DF2's lattice (a = 3.537, b = 13.585, c = 3.572 Å), and is 8.6 Å thick, with its lowest 56% of atoms held and Si outermost. In rev-vdW-DF2 it had the lowest surface energy, by only 0.1%, of 34 endings of 9 low-index faces that aren't polar, each in its smallest cell, at chemical potentials midway between those of the film's equilibria with its two neighbouring solids.", "dft": "Plane-wave PAW DFT in our DFT code. Each adsorbed fragment and each step was calculated alone on a slab about 11 to 14 Å wide. Learned potentials proposed poses and paths, and rev-vdW-DF2 gave the structures and the adsorbates' harmonic vibrations. r²SCAN+rVV10, optB88-vdW and RPBE are single points on those. optB88-vdW is close kin to rev-vdW-DF2, so their agreement shows little. RPBE has no dispersion, and can leave a molecule unbound on those structures, which acts as a false barrier to its landing, so its kinetics means little for bulky precursors.", "network": "The steps were listed by rule: the loss of each ligand, the scissions of small fragments, chosen transfers of H and of ligands, and the ways to volatile products. A step outside that list may be faster. A metal complex or silane that any of our cycles doses is taken only in the pose in which it lands, even where a step makes it on the face. Some have a form that is lower by 0.2 to about 2 eV, so such a step can be far too slow.", "rates": "Harmonic transition-state theory, on the adsorbates' own modes less a saddle's lowest, with those under 50 cm⁻¹ raised to that, and ideal gases with their full entropy. There's no tunnelling, and equivalent paths count once. Diffusion and a molecule's landing in its adsorbed state are assumed to have no barrier. An atom joins or leaves a solid, with no barrier, as a bare adatom. On a flat face a lone one usually lies well above the solid, so the last ligand may leave more easily at a real step or island. A metal atom can also do so with one of the face's O, as at a kink, and in a further run with one halogen. Either can give etching, which may or may not be real. Where DFT's layers of a compound film's own elements, or of Al or Zn, gather into islands, atoms also pass straight between those and the solids, which can speed etching as well as growth, though a step's values are a lone adatom's. Other atoms first have to leave theirs.", "simulation": "Our own mean-field rate equations, with 15 sites a nm² and nothing fitted to measurements, ran from the clean face for up to 100 cycles. Residues can go on building up for thousands, so even a growth that isn't marked as still changing may later fall, or stop. By-products never return, one with a metal, Si or B but no C or H leaves no faster than its vapour pressure in that functional allows (where it isn't also a reactant, and the calculated solids and 100 Pa of O2 can make it up; RPBE's is often many powers of ten above the others', and can give false etching), and the face keeps its structure. In a cycle, residues stay on top and block the face, and a solid that their chemical potentials favour is only noted. The precursor was also run by itself, on the steps that all its cycles on this face share, and once more with its metal's carbides, nitrides, oxides and phosphides free to grow and one atomic layer of the film within reach. Any carbon of its own can also become graphite, with no barrier, in a third such run, and in no other. In those three its own O, and its N except on a nitride, are crowded as its other fragments are. No other solid has a surface of its own, so the model can miss the growth of an oxide that ends a real window. The cycles ended sooner only where they repeated exactly, or were very slow to integrate. Any others are marked as still changing if their deposit varied by over 5% plus 0.005 atoms a nm² in the last 30, unless they swing. A swing's mean can depend on the time steps. The metal and each calculated compound of the film's two elements can grow, with no barrier to nucleation or to mixing, though a bare metal atom reaches a compound only through its pure solid, and one atomic layer of the earlier film can react in each cycle, or in the whole of a reactant's run by itself. Many windows rest on that depth. Si or B that nothing takes up stays adsorbed, so its dose limits itself by assumption. Bare foreign adatoms that are under 1e-20 a site name no solid, unless the face also holds islands of them, or bare carbon chains.", "crowding": "A fragment's binding weakens as in DFT's layers of it, or of one with the same two or more atoms other than H, and steeply beyond the densest, which a small cell can make too sharp for a large ligand. Any other, and NH3, is raised by the layer's spreading pressure times its van der Waals footprint, and if it's volatile by at most its binding. Any attraction in DFT's layers is left out, unless single atoms gather into islands. A gas with a calculated vapour pressure counts as volatile above 1e-4 Pa, a sharp switch that can itself start or stop the growth. Only this cycle's own layers lend their curves, so another cycle on this face may crowd the same fragment differently. A molecule that may lie on top of the layer takes almost no room, so one that evaporates slowly can pile up past a layer. A metal complex's saddle is raised as its reactants are, and any other by the mean of its two sides. There are no hydrogen bonds between unlike species, so NH3 and H2O are hindered too much. In 5678 of our rev-vdW-DF2 calculations of a fragment or a saddle in a layer of another, made after this rule was chosen, the mean rise was 0.52 eV, and 0.80 eV by this rule, whose mean error was 0.50 eV (77% of the rises' mean size). 40% of those layers were of O, CO, Cl or F, and 75% on pure metals. A full layer can jam, since a step's products need their whole size in it, which can give a false lack of growth. Growth can be very sensitive to those sizes: making one residue 7% smaller cut one cycle's a hundredfold, and giving fragments that differ only in H their own sizes, in place of one, moved some onsets by over 200 K, in several functionals alike. The model also assumes that H crowds only H, that bare metal atoms crowd only each other, that a co-reactant's own O, N, halogen, Si, B, Al or Zn species crowd only each other (but for O beside a halide or oxide precursor), and that all the rest crowd each other. In DFT's layers those groups do crowd each other. The assumption stands in for a real layer's defects and for reactions on top of it, so the groups' amounts can add up to more than a real face holds. One further run has a single group."}, "checks_against_measurements": ["This model missed our pass mark against published processes (70% of each outcome right, and temperatures within 50 K, better than guessing their median and 75% in order). So did an earlier version, whose cases guided its changes. It ran at its own doses, on flat faces, and is fitted to no case, but wasn't built blind to any. Growth counted, self-limited or not, at any temperature that the paper tried, unless one foreign solid stayed favoured. The figures are rev-vdW-DF2's. Its new cases are too few for a pass. Of 6 processes that grew the metal, it grew it in 3, but all of those are just old cases with one more dose. In 6 that grew an oxide or a nitride, it grew no metal, but nothing else either. For 7 precursors, its temperatures of decomposition were a mean 219 K from the published ones (42% of the absolute temperature; +162 K with its sign), or 120 K (23%; +40 K) if their carbon can become graphite, against 85 K for guessing their median. Many of the published ones are only upper bounds, and one is disputed. On the old cases, which are no test of the changes, it grew the metal in 19 of the 24 that did (RPBE in 4, and rev-vdW-DF2 in 2 if every adsorbate crowds every other), and wrongly in 3 of the 11 that didn't. It was off by 78 K (16%; +58 K) in 18 lowest reported temperatures of growth, against 47 K for guessing, and by 267 K (50%; +255 K) in 8 of decomposition, or 126 K (24%; +37 K) with graphite, against 86 K. Temperatures outside 50 to 650 °C count as those ends, and without graphite 9 of the 15 precursors didn't decompose below 650 °C. Most of the processes that grew the metal burn the ligands of Ru, Rh or Ir, and none confirms the model's growth from a chloride, or of a silicide or an aluminide.", "The model also missed our pass mark on published processes for Co, Cu, Ni, Pt, W and four nitrides, with no silicide or aluminide among them. They were listed beforehand, but the model was then changed after runs on closely related cycles, and a few weren't calculated. In rev-vdW-DF2 it grew the metal in 13 of 15 that did (7 if every adsorbate crowds every other, and 4 in RPBE), though two of those were only a Cu precursor's own decomposition. The count stayed at 13 until more of nitrogen's steps were added, which made it 14, but that came after these results had been seen, so the gain is no test. It grew the metal in just 2 of 12 more that had been set aside as poorer tests. It grew a conducting nitride in 2 of 10 that did, and only from 450 °C. Of 28 that gave an oxide, another nitride or nothing, it wrongly grew the conductor in 11 (4 with that crowding), and nothing in 14. With O₂ or O₃ as the only co-reactant, all 12 processes of Co, Cu, Ni and W really gave oxides, but it gave the metal in 7. It was off by a mean 122 K (23% of the absolute temperature; +89 K with its sign) in 11 lowest reported temperatures of growth, most of all on the nitrides, against 79 K for guessing their median. In 11 temperatures of decomposition, many only bounds and none on Cu or Ni, it was off by 264 K (51%; +264 K), or 135 K (26%; +84 K) with graphite, against 66 K. Those figures count as 650 °C the 2 that didn't grow below that, and the 7 that didn't decompose (1 with graphite).", "Against the tabulated enthalpies of 26 whole reactions of 12 precursors (halides, carbonyls and RuO₄), for each molecule of precursor, the mean absolute error was 1.57 eV (47% of the mean size) in rev-vdW-DF2, 1.59 (47%) in r²SCAN+rVV10, 1.94 (57%) in optB88-vdW and 1.76 (52%) in RPBE. Every one was too far uphill in every method, so the methods' spread doesn't show this error. VASP repeated three of them in all but RPBE, and was a further 0.05 to 0.36 eV uphill (2% to 13% of the error). In rev-vdW-DF2, 93 differences between them of over 0.3 eV (5.1 on average) were 15% off, and 95% had the right sign. So rev-vdW-DF2 missed our pass mark (0.5 eV and 15%). For 3 that burn two precursors' ligands, the mean absolute error was 5.53 eV (8.9% of the mean size) in rev-vdW-DF2, 4.46 (7.1%) in r²SCAN+rVV10, 5.67 (9.1%) in optB88-vdW and 4.88 (7.8%) in RPBE. So rev-vdW-DF2 missed our pass mark (the same).", "Against 15 barriers of small molecules on Ru, Rh, Ir and NiAl, derived from measurements (three are those of functionals that match molecular beams, one of them RPBE), the mean absolute error was 0.41 eV (46% of the mean size) in rev-vdW-DF2, 0.50 (55%) in r²SCAN+rVV10, 0.35 (39%) in optB88-vdW and 0.16 (18%) in RPBE. On average rev-vdW-DF2 put the 7 from the gas 0.56 eV (77%) too low, the 5 splittings on the surface 0.29 eV (31%) too low and the 3 recombinations 0.28 eV (22%) too high. In rev-vdW-DF2, 29 differences between them of over 0.2 eV (0.87 on average) were 58% off, and 86% had the right sign. So rev-vdW-DF2 missed our pass mark (0.2 eV and 25%, with differences under 50% off and 85% right in sign). RPBE met it. Trends between faces are barely tested. No measured case had a halogen, a precursor or a large ligand, or was on Mo or a silicide.", "Against 9 binding energies of H, O and small molecules on Ru, Rh and Ir, derived from measurements, the mean absolute error was 0.33 eV (29% of the mean size) in rev-vdW-DF2, 0.49 (43%) in r²SCAN+rVV10, 0.33 (29%) in optB88-vdW and 0.29 (25%) in RPBE. In rev-vdW-DF2, all of them were too strong. RPBE's error is mostly that of NH₃ and two alkanes, which it binds too weakly or not at all. In rev-vdW-DF2, 7 differences between them of over 0.2 eV (0.61 on average) were 25% off, and 100% had the right sign. So rev-vdW-DF2 missed our pass mark (0.2 eV and 25%, with differences under 50% off and 85% right in sign). Trends between faces are barely tested. No measured case had a halogen, a precursor or a large ligand, or was on Mo or a compound."], "this_network": {"fragments": 48, "steps": {"with a saddle": 57, "with no saddle on their lowest proposed path": 5, "with an estimated top": 4, "dropped, since a fragment of theirs falls apart by itself": 2}, "layers": 8}, "how_steps_are_given": "Each functional's list is the reaction energy and the barrier (electronic, in eV), and log10 of the rate constant per second at 200, 300 and 400 °C. All are for the bare face, and count from reactants that lie apart, so crowding changes them. A rate is the constant times each reactant's coverage, and a landing's is for one site at its dose's pressure. The bonds and the prefactor are rev-vdW-DF2's, and the prefactor goes with the electronic barrier at 300 °C. The lists of fastest steps rank only scissions, chosen transfers and desorption, and not additions or most other reverse steps, which may be faster.", "cycle": {"simulation": "rev-vdW-DF2's at 325 °C", "outcome": "self-limited growth", "its last cycle's balance for each Ti atom, to two figures, without traces but with side reactions, which an endless supply of gas can make huge": "TiBr4(g) + 8 SiH3Cl(g) → TiSi2(s) + 2 SiBr2(g) + 4 SiCl2(g) + 12 H2(g)", "route": "One closed route along that cycle's net flows, for one unit of TiSi2. Others run beside it, so its net reaction needn't be the balance.", "net": {"reaction": "TiBr4(g) + 8 SiH3Cl(g) → TiSi2(s) + 2 SiBr2(g) + 4 SiCl2(g) + 12 H2(g)", "electronic energy, and free energy at 200, 300 and 400 °C with each gas at 1 bar, in eV": {"rev-vdW-DF2": [7.62, 1.73, 0.64, -0.46], "r²SCAN+rVV10": [9.91, 4.02, 2.93, 1.83], "optB88-vdW": [8.21, 2.32, 1.24, 0.14], "RPBE": [8.05, 2.16, 1.08, -0.03]}, "agreement": "The functionals agree on the sign at 300 °C, where they differ by up to 2.29 eV, or 156% of its mean size.", "by_other_methods": {"about": "Enthalpy at 298 K, partly from measurement. The gases and the solid's free atoms are in each method, in Gaussians, with rev-vdW-DF2's vibrations. The atoms condense by their elements' measured enthalpies of sublimation (CRC Handbook, 2000), and a compound forms from its elements in rev-vdW-DF2. It has no spin–orbit coupling, whose lowering of a heavy atom would put deposition further downhill. No rate or simulation uses it. Against the tabulated enthalpies of 12 reductions of gaseous halides and oxides by H₂, the mean absolute error was 0.46 eV (20% of the mean size) in ωB97M-V, 0.55 (23%) in ωB97M(2) and 0.35 (15%) in CCSD(T). So ωB97M-V missed our pass mark (0.5 eV and 15%). On the 26 reactions by which the slabs' methods were checked, the mean absolute error was 0.72 eV (21% of the mean size) in ωB97M-V, 0.85 (25%) in ωB97M(2) and 0.32 (9.4%) in CCSD(T). On the 3 that burn ligands, the mean absolute error was 1.68 eV (2.7% of the mean size) in ωB97M-V, 1.68 (2.7%) in ωB97M(2) and 0.32 (2.1%) in CCSD(T) (on the 1 that gave a value). No scored case had Rh or Ir.", "enthalpy_at_25_°C_eV": {"CCSD(T)": 7.97, "ωB97M-V": 6.96, "ωB97M(2)": 8.06}}}, "doses": [{"dose": "TiBr4", "sum": "TiBr4(g) + 4 Si* → TiSi2(s) + 2 SiBr2(g)", "steps": [{"step": "TiBr4(g) → TiBr4*", "rev-vdW-DF2": [-0.54, 0.0, 3.6, 3.6, 3.5], "r²SCAN+rVV10": [-0.53, 0.0, 3.6, 3.6, 3.5], "optB88-vdW": [-0.66, 0.0, 3.6, 3.6, 3.5], "RPBE": [0.25, 0.25, -3.3, -2.5, -2.0]}, {"step": "TiBr4* → TiBr3* + Br*", "note": "Its top is the highest of several saddles.", "rev-vdW-DF2": [-1.57, 0.06, 11.7, 11.8, 11.9], "r²SCAN+rVV10": [-1.75, 0.05, 11.8, 11.9, 11.9], "optB88-vdW": [-1.42, 0.07, 11.6, 11.8, 11.8], "RPBE": [-0.56, 0.31, 9.1, 9.6, 10.0], "bonds_at_the_saddle": "Ti–Br 2.37 Å", "log10_prefactor": 12.3}, {"step": "TiBr3* → TiBr2* + Br*", "rev-vdW-DF2": [-0.2, 0.49, 7.9, 8.8, 9.4], "r²SCAN+rVV10": [-0.24, 0.59, 6.8, 7.9, 8.7], "optB88-vdW": [-0.06, 0.59, 6.9, 8.0, 8.7], "RPBE": [-0.42, 0.17, 11.4, 11.7, 11.9], "bonds_at_the_saddle": "Ti–Br 3.22 Å", "log10_prefactor": 13.1}, {"step": "TiBr2* → TiBr* + Br*", "rev-vdW-DF2": [-0.33, 0.28, 9.4, 9.9, 10.3], "r²SCAN+rVV10": [-0.36, 0.19, 10.4, 10.8, 11.0], "optB88-vdW": [-0.31, 0.25, 9.8, 10.2, 10.5], "RPBE": [-0.35, 0.02, 12.2, 12.2, 12.2], "bonds_at_the_saddle": "Ti–Br 3.42 Å", "log10_prefactor": 12.4}, {"step": "TiBr* → Ti* + Br*", "rev-vdW-DF2": [0.62, 1.03, 1.2, 3.1, 4.5], "r²SCAN+rVV10": [0.61, 1.15, -0.1, 2.0, 3.5], "optB88-vdW": [0.7, 1.04, 1.1, 3.1, 4.4], "RPBE": [0.83, 1.34, -2.1, 0.3, 2.1], "bonds_at_the_saddle": "Ti–Br 2.99 Å", "log10_prefactor": 12.2}, {"step": "Br* + Si* → SiBr*", "times": "2", "rev-vdW-DF2": [0.23, 0.78, 4.1, 5.5, 6.5], "r²SCAN+rVV10": [0.28, 0.92, 2.6, 4.3, 5.5], "optB88-vdW": [0.28, 0.86, 3.3, 4.9, 6.0], "RPBE": [-0.01, 0.61, 5.9, 7.0, 7.8], "bonds_at_the_saddle": "Si–Br 2.79 Å", "log10_prefactor": 12.4}, {"step": "SiBr* + Br* → SiBr2*", "times": "2", "rev-vdW-DF2": [0.82, 1.05, 1.5, 3.5, 4.8], "r²SCAN+rVV10": [0.84, 1.22, -0.3, 2.0, 3.6], "optB88-vdW": [0.7, 0.91, 3.0, 4.7, 5.9], "RPBE": [0.67, 1.14, 0.5, 2.7, 4.1], "bonds_at_the_saddle": "Si–Br 2.73 Å", "log10_prefactor": 12.7}, {"step": "SiBr2* → SiBr2(g)", "times": "2", "rev-vdW-DF2": [2.17, 2.17, -5.1, -1.2, 1.4], "r²SCAN+rVV10": [2.56, 2.56, -9.2, -4.6, -1.5], "optB88-vdW": [2.13, 2.13, -4.6, -0.9, 1.7], "RPBE": [1.46, 1.46, 2.5, 5.0, 6.7], "log10_prefactor": 17.9}, {"step": "Ti* → Ti(s)", "reaction_energy_eV": {"rev-vdW-DF2": 0.47, "r²SCAN+rVV10": 0.6, "optB88-vdW": 0.43, "RPBE": 0.49}}, {"step": "1/2 Ti(s) + Si* → 1/2 TiSi2(s)", "times": "2", "reaction_energy_eV": {"rev-vdW-DF2": -0.81, "r²SCAN+rVV10": -0.82, "optB88-vdW": -0.71, "RPBE": -0.78}}]}, {"dose": "SiH3Cl", "sum": "8 SiH3Cl(g) → 4 SiCl2(g) + 12 H2(g) + 4 Si*", "steps": [{"step": "SiH3Cl(g) → SiH3Cl*", "times": "8", "rev-vdW-DF2": [-0.41, 0.0, 5.0, 5.0, 4.9], "r²SCAN+rVV10": [-0.4, 0.0, 5.0, 5.0, 4.9], "optB88-vdW": [-0.39, 0.0, 5.0, 5.0, 4.9], "RPBE": [0.22, 0.22, -0.8, -0.2, 0.3]}, {"step": "SiH3Cl* → SiH2Cl* + H*", "times": "8", "rev-vdW-DF2": [-0.99, 0.14, 11.4, 11.5, 11.6], "r²SCAN+rVV10": [-1.17, 0.14, 11.3, 11.5, 11.6], "optB88-vdW": [-0.94, 0.19, 10.8, 11.1, 11.3], "RPBE": [-0.86, 0.23, 10.4, 10.7, 11.0], "bonds_at_the_saddle": "Si–H 1.75 Å", "log10_prefactor": 12.7}, {"step": "SiH2Cl* → SiHCl* + H*", "times": "8", "rev-vdW-DF2": [-0.15, 0.53, 8.1, 9.0, 9.6], "r²SCAN+rVV10": [-0.27, 0.63, 7.1, 8.2, 8.9], "optB88-vdW": [-0.11, 0.55, 7.9, 8.8, 9.5], "RPBE": [-0.19, 0.59, 7.5, 8.5, 9.2], "bonds_at_the_saddle": "Si–H 2.23 Å", "log10_prefactor": 13.7}, {"step": "SiHCl* → SiCl* + H*", "times": "8", "rev-vdW-DF2": [-0.48, 0.24, 11.1, 11.5, 11.7], "r²SCAN+rVV10": [-0.5, 0.36, 9.9, 10.5, 10.9], "optB88-vdW": [-0.36, 0.36, 9.8, 10.4, 10.8], "RPBE": [-0.42, 0.31, 10.4, 10.9, 11.2], "bonds_at_the_saddle": "Si–H 2.17 Å", "log10_prefactor": 13.6}, {"step": "SiCl* → Cl* + Si*", "times": "4", "rev-vdW-DF2": [-0.18, 0.71, 5.0, 6.3, 7.2], "r²SCAN+rVV10": [-0.22, 0.82, 3.9, 5.4, 6.4], "optB88-vdW": [-0.23, 0.74, 4.7, 6.0, 7.0], "RPBE": [0.05, 0.78, 4.3, 5.7, 6.7], "bonds_at_the_saddle": "Si–Cl 2.57 Å", "log10_prefactor": 12.6}, {"step": "SiCl* + Cl* → SiCl2*", "times": "4", "rev-vdW-DF2": [0.72, 1.12, 0.7, 2.8, 4.3], "r²SCAN+rVV10": [0.73, 1.32, -1.5, 1.0, 2.7], "optB88-vdW": [0.6, 1.06, 1.4, 3.3, 4.7], "RPBE": [0.56, 1.22, -0.4, 1.9, 3.5], "bonds_at_the_saddle": "Si–Cl 2.38 Å", "log10_prefactor": 12.6}, {"step": "SiCl2* → SiCl2(g)", "times": "4", "rev-vdW-DF2": [2.13, 2.13, -4.8, -1.1, 1.5], "r²SCAN+rVV10": [2.53, 2.53, -9.1, -4.6, -1.5], "optB88-vdW": [2.08, 2.08, -4.3, -0.7, 1.9], "RPBE": [1.49, 1.49, 2.0, 4.5, 6.3], "log10_prefactor": 17.6}, {"step": "2 H* → H2*", "times": "12", "note": "Its top is the highest of several saddles.", "rev-vdW-DF2": [0.77, 0.95, 3.6, 5.5, 6.8], "r²SCAN+rVV10": [0.99, 1.16, 1.5, 3.7, 5.3], "optB88-vdW": [0.72, 0.92, 4.0, 5.9, 7.1], "RPBE": [0.57, 0.84, 4.9, 6.5, 7.7], "bonds_at_the_saddle": "H–H 0.77 Å", "log10_prefactor": 13.9}, {"step": "H2* → H2(g)", "times": "12", "rev-vdW-DF2": [0.05, 0.05, 11.1, 11.0, 11.0], "r²SCAN+rVV10": [0.04, 0.04, 11.2, 11.1, 11.0], "optB88-vdW": [0.06, 0.06, 11.0, 10.9, 10.9], "RPBE": [-0.01, 0.0, 11.7, 11.5, 11.4], "log10_prefactor": 11.5}]}]}, "competing_reactions": {"fastest_steps_of_each_reactant_and_ligand": {"TiBr4*": [{"step": "TiBr4* → TiBr4(g)", "rev-vdW-DF2": [0.54, 0.54, 11.5, 12.3, 12.8], "r²SCAN+rVV10": [0.53, 0.53, 11.5, 12.3, 12.8], "optB88-vdW": [0.66, 0.66, 10.1, 11.2, 11.9], "RPBE": [-0.25, 0.0, 13.0, 13.1, 13.1], "log10_prefactor": 17.0}, {"step": "TiBr4* → TiBr3* + Br*", "values": "as above"}, {"step": "TiBr4* + Si* → TiBr3* + SiBr*", "note": "Its top isn't a converged saddle, but is held where a learned potential's was.", "rev-vdW-DF2": [-1.34, 0.16, 10.3, 10.6, 10.8], "r²SCAN+rVV10": [-1.47, 0.2, 9.9, 10.3, 10.5], "optB88-vdW": [-1.14, 0.27, 9.2, 9.7, 10.0], "RPBE": [-0.56, 0.27, 9.1, 9.7, 10.0], "log10_prefactor": 12.1}], "SiH3Cl*": [{"step": "SiH3Cl* → SiH3Cl(g)", "rev-vdW-DF2": [0.41, 0.41, 12.1, 12.7, 13.1], "r²SCAN+rVV10": [0.4, 0.4, 12.1, 12.7, 13.1], "optB88-vdW": [0.39, 0.39, 12.3, 12.8, 13.1], "RPBE": [-0.22, 0.0, 13.0, 13.1, 13.1], "log10_prefactor": 16.2}, {"step": "SiH3Cl* → SiH3* + Cl*", "note": "In DFT further bonds parted beyond its top.", "rev-vdW-DF2": [-1.29, 0.07, 11.9, 11.9, 11.9], "r²SCAN+rVV10": [-1.44, 0.1, 11.5, 11.6, 11.7], "optB88-vdW": [-1.24, 0.14, 11.1, 11.2, 11.3], "RPBE": [-1.02, 0.17, 10.7, 10.9, 11.1], "bonds_at_the_saddle": "Si–Cl 2.23 Å", "log10_prefactor": 12.5}, {"step": "SiH3Cl* → SiH2Cl* + H*", "values": "as above"}]}, "the_precursor_alone": {"about": "One dose and purge of the precursor on the clean face at 400 °C, in rev-vdW-DF2's simulation.", "gases_given_off_less_taken_up_per_nm2": {"TiBr4(g)": -1.8, "TiBr3(g)": 1.2, "SiBr2(g)": 0.012}, "left_on_each_nm2": {"Si*": 3.8, "Br*": 3.5, "TiBr*": 0.15}, "one_of_its_routes": "TiBr4(g) → TiBr3(g) + Br*", "steps": [{"step": "TiBr4(g) → TiBr4*", "values": "as above"}, {"step": "TiBr4* → TiBr3* + Br*", "values": "as above"}, {"step": "TiBr3* → TiBr3(g)", "rev-vdW-DF2": [2.66, 2.66, -8.8, -4.1, -0.8], "r²SCAN+rVV10": [2.61, 2.61, -8.3, -3.6, -0.4], "optB88-vdW": [2.64, 2.64, -8.6, -3.9, -0.7], "RPBE": [1.04, 1.04, 8.5, 10.2, 11.4], "log10_prefactor": 19.3}]}, "by_thermodynamics": {"about": "Each reactant's most favourable overall reaction by itself or with the film, whatever its rate, among the calculated solids and this network's gases, by rev-vdW-DF2's free energy at 300 °C.", "TiBr4": "none", "SiH3Cl": {"reaction": "1/4 TiSi2(s) + SiH3Cl(g) → 3/2 Si(s) + 1/4 TiCl4(g) + 3/2 H2(g)", "electronic energy, and free energy at 200, 300 and 400 °C with each gas at 1 bar, in eV": {"rev-vdW-DF2": [-0.28, -0.62, -0.68, -0.75], "r²SCAN+rVV10": [-0.23, -0.58, -0.64, -0.7], "optB88-vdW": [-0.35, -0.69, -0.76, -0.82], "RPBE": [-0.1, -0.44, -0.5, -0.57]}, "agreement": "The functionals agree on the sign at 300 °C, where they differ by up to 0.26 eV, or 40% of its mean size."}}, "decomposition_in_the_gas": {"method": "Single points in Gaussian bases in our DFT code, on PBE0-D3(BJ) structures, for the single steps that a search with the learned potential OrbMol-v2 found likeliest. Saddles have transition-state theory's rates, and bonds that break without one a ceiling, from rejoining at every collision. The rates are for 10 Pa of the vapour in 100 Pa of N2, and are forward ones alone, so less is lost where the products rejoin. Surfaces, chains and routes of several steps aren't counted, and can be far faster. Against 5 measured rates of silanes' and aluminium alkyls' eliminations at high pressure, the rates were off by a mean factor of 18.1 in ωB97M-V, 19.8 in PBE0-D3(BJ) and 86.0 in r²SCAN-D4. As free-energy barriers, in ωB97M-V, 8 differences between them of over 0.2 eV (0.68 on average) were 29% off, and 100% had the right sign. So ωB97M-V missed our pass mark (tenfold, with differences under 50% off and 85% right in sign). No transition metal's rate was checked, nor the slowing at low pressure. These rates aren't in the simulation.", "TiBr4": {"fastest_at_400_°C": "TiBr4 → TiBr3 + Br", "doubts": ["Some of these results are doubtful; see the notes after them."], "log10 of a ceiling on the calculated channels' forward rate per second at 200, 300 and 400 °C": {"ωB97M-V": [-13.8, -9.1, -5.9], "PBE0-D3(BJ)": [-16.9, -11.6, -7.9], "r²SCAN-D4": [-20.5, -14.4, -10.3], "ωB97M(2)": [-18.9, -13.2, -9.3], "CCSD(T)": [-18.2, -12.6, -8.8]}, "notes_on_the_results": {"doubts": ["ωB97M-V's energy of TiBr4 → TiBr3 + Br is 44 kJ/mol below CCSD(T)'s 334 (both electronic), so the main value is unsure."]}}, "SiH3Cl": {"fastest_at_400_°C": "SiH3Cl → SiHCl + H2", "log10 of the calculated channels' forward rate per second at 200, 300 and 400 °C": {"ωB97M-V": [-16.1, -11.2, -7.7], "PBE0-D3(BJ)": [-14.9, -10.2, -6.9], "r²SCAN-D4": [-14.4, -9.8, -6.6], "ωB97M(2)": [-17.2, -12.1, -8.5], "CCSD(T)": [-16.5, -11.5, -8.0]}}}}, "simulated_growth": {"about": "Simulated every 25 °C. Growth is the metal's atoms a nm² in the last cycle, and counts from 0.15. It's unlimited, as in chemical vapour deposition, if it's over 30 or if a dose of the precursor by itself still deposits over a quarter as much after 200 to 1,900 s of it, on the shared steps, which lack any traps or routes that this cycle's add. That deposit may then still be changing, by tenfold or more. What one reactant deposits otherwise is named at about that share, and etching is a net loss of the metal. Such rates assume an endless supply of gas. Self-limited growth needn't be saturated, since the cycle may clear the residues that stop a reactant by itself. A window is where growth is self-limited, the metal's share of the deposit is within 9 at.% of the film's, the precursor doesn't go on depositing with its residues, and no foreign solid is named. One is named only if it's favoured at the end of every dose (in unlimited growth, of the precursor's), among the elements and the incomplete set of compounds, nearly all binary, that were calculated. The face also has to hold over one atom a nm² of each of its foreign elements, even if only in whole ligands, so a solid may be favoured within a window too. Of several, the one that gains most for each of its atoms is named, though another may be more stable. All four functionals put every checked deposition from a halide, a carbonyl or RuO4 too far uphill, by about half of its enthalpy's mean size, so a lack of growth, or etching, may be false even where they agree.", "doubt": "Near or below the simulated amounts of SiCl*, DFT's layers rebuild the face or react, so their saturation is unsure, and a real face may go on reacting.", "rev-vdW-DF2": {"°C": [100, 150, 200, 250, 300, 350, 400], "Ti in a cycle": [0, 0, 0.036, 0.25, 0.9, 1.3, 1.6], "Si in a cycle": [0, 0, 0.073, 0.51, 1.8, 2.6, 3.2], "Ti from the precursor alone": [0.011, 0, 0, 0, -0.0072, -0.012, "etches all within reach"], "still_changing_in_the_last_cycle": "100 °C", "at_225_°C_where_the_cycles_give_no_growth": {"left_on_each_nm2": {"Si*": 14, "Br*": 5.4, "SiBr*": 0.096}, "most_limiting_step": "SiBr2* → SiBr2(g), in the dose and purge of SiH3Cl. Its barrier on the bare face is 2.17 eV. Made ten times faster both ways, it raises the growth a few cycles later from 0.12 to 0.23, the most of 10 tried that pile up no residue. Over the last 20 of 200 more cycles the mean growth is 0.23 with that haste, and 0.12 without."}}, "r²SCAN+rVV10": {"°C": [100, 150, 200, 250, 300, 350, 400], "Ti in a cycle": [0, 0, 0, 0.012, 0.096, 0.37, 0.82], "Si in a cycle": [0, 0, 0, 0.024, 0.19, 0.75, 1.6], "Ti from the precursor alone": [0, 0.012, 0, -0.019, -0.022, "etches all within reach", "etches all within reach"], "at_300_°C_where_the_cycles_give_no_growth": {"left_on_each_nm2": {"Si*": 14, "Br*": 5.3, "SiBr*": 0.29}, "most_limiting_step": "SiBr2* → SiBr2(g), in the dose and purge of SiH3Cl. Its barrier on the bare face is 2.56 eV. Made ten times faster both ways, it raises the growth a few cycles later from 0.096 to 0.21, the most of 11 tried that pile up no residue. Over the last 20 of 200 more cycles the mean growth is 0.21 with that haste, and 0.096 without."}}, "optB88-vdW": {"°C": [100, 150, 200, 250, 300, 350, 400], "Ti in a cycle": [0, 0, 0.038, 0.24, 0.56, 0.79, 1.2], "Si in a cycle": [0.0073, 0, 0.075, 0.48, 1.1, 1.6, 2.4], "Ti from the precursor alone": [0, 0, 0, 0, -0.012, "etches all within reach", "etches all within reach"], "at_225_°C_where_the_cycles_give_no_growth": {"left_on_each_nm2": {"Si*": 15, "Br*": 5.3}, "most_limiting_step": "SiBr2* → SiBr2(g), in the dose and purge of SiH3Cl. Its barrier on the bare face is 2.13 eV. Made ten times faster both ways, it raises the growth a few cycles later from 0.12 to 0.21, the most of 9 tried that pile up no residue. Over the last 20 of 200 more cycles the mean growth is 0.21 with that haste, and 0.12 without."}}, "RPBE": {"outcomes": {"50 to 650 °C": "no growth of TiSi2"}, "°C": [100, 150, 200, 250, 300, 350, 400], "Ti in a cycle": [0, 0, 0, 0, 0, 0, 0], "Si in a cycle": [0, 0, 0, 0, 0, 0, 0.013], "Ti from the precursor alone": [0, 0, 0, 0, 0, 0, 0], "still_changing_in_the_last_cycle": "450 and 625 °C", "at_400_°C_where_the_cycles_give_no_growth": {"left_on_each_nm2": {"Si*": 3.8}}}}, "one_simulated_cycle": {"about": "Cycle 4 of rev-vdW-DF2's simulation at 325 °C, on each nm². Only the largest amounts are given.", "doses": [{"dose": "TiBr4", "gases_given_off_less_taken_up": {"TiBr4(g)": -1.3, "SiBr2(g)": 1.1, "TiBr3(g)": 0.01}, "left_after_its_purge": {"Si*": 9.1, "Br*": 5.1, "SiBr*": 1.9}, "change_in_solids": {"TiSi2(s)": 1.3}}, {"dose": "SiH3Cl", "gases_given_off_less_taken_up": {"H2(g)": 16, "SiH3Cl(g)": -10, "SiCl2(g)": 5.2, "SiBr2(g)": 1.5, "TiBr4(g)": 0.012}, "left_after_its_purge": {"Si*": 15, "Br*": 3.9}, "change_in_solids": {}}]}, "simulated_window_up_to_400_°C": {"rev-vdW-DF2": "250 to 400 °C", "r²SCAN+rVV10": "325 to 400 °C", "optB88-vdW": "250 to 400 °C", "RPBE": "none", "agreement": "The functionals disagree on whether there is one.", "rev-vdW-DF2, if every adsorbate crowds every other": "350 to 400 °C", "rev-vdW-DF2, if a metal atom can join or leave the film with one halogen, as at a kink": "250 to 400 °C"}}